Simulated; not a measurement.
{"formula": "C10H12N4OS", "space_group": "P-1", "property": "relaxed structure and formation energy", "method": {"name": "r²SCAN+rVV10", "program": "dft", "known_error": "On molecular and organic crystals with hydrogen in our tests, none with a Hubbard U, it put 14 formation energies 0.1 eV per atom below their measured enthalpies, and made volumes 5% too small, on average. Its competing phases and elements may have used any of our builds. Put on one zero, their energies agreed within 0.13 meV per atom in nine of ten, but about one magnetic run in fifty ended in another state."}, "notes": ["The hull is built from a list of measured and predicted phases of these elements, in the same method. Most of those were relaxed by a learned potential and then loosely by DFT, which in a few left the potential's cell as it was.", "The formation energy leaves out zero-point energy, which matters with so much hydrogen, and in our tests those of compounds rich in N–H bonds lay 0.06 to 0.19 eV per atom below their measured enthalpies.", "The cohesive energy is relative to free atoms, and not to free molecules.", "An organic compound can lie far above the hull and still keep, since its bonds change only over high barriers.", "The groups are judged by their atoms' distances, and leave out bonds to metals.", "A label such as C1 counts that element's sites, in the structure's order.", "The formation energy is relative to graphite, H₂ molecules, O₂ molecules, N₂ molecules and orthorhombic S₈.", "Our list of phases has no other structure of this formula, so none was compared.", "In a crystal of molecules, the gap in r²SCAN+rVV10 was typically 35 to 45% narrower than by G₀W₀ in our tests."], "structure": {"cell": {"a": 5.895, "b": 6.345, "c": 15.294, "alpha": 89.17, "beta": 83.79, "gamma": 65.69}, "sites": [["C", "2i", 0.0763, 0.1664, 0.1316], ["C", "2i", 0.073, 0.131, 0.8679], ["C", "2i", 0.1162, 0.9435, 0.1058], ["C", "2i", 0.1452, 0.6863, 0.8191], ["C", "2i", 0.1602, 0.7023, 0.3306], ["C", "2i", 0.1586, 0.0167, 0.5923], ["C", "2i", 0.2941, 0.9882, 0.819], ["C", "2i", 0.3508, 0.786, 0.051], ["C", "2i", 0.3326, 0.763, 0.7956], ["C", "2i", 0.4088, 0.5897, 0.2788], ["H", "2i", 0.0452, 0.3047, 0.8871], ["H", "2i", 0.093, 0.2221, 0.3272], ["H", "2i", 0.166, 0.5162, 0.7988], ["H", "2i", 0.2214, 0.2281, 0.1141], ["H", "2i", 0.2591, 0.0831, 0.4053], ["H", "2i", 0.3151, 0.7752, 0.9828], ["H", "2i", 0.3322, 0.2423, 0.5606], ["H", "2i", 0.4205, 0.6101, 0.0752], ["H", "2i", 0.4191, 0.6995, 0.2239], ["H", "2i", 0.4408, 0.0443, 0.7973], ["H", "2i", 0.4452, 0.426, 0.6794], ["H", "2i", 0.4992, 0.8468, 0.0505], ["O", "2i", 0.4395, 0.3696, 0.2488], ["N", "2i", 0.0059, 0.6096, 0.3573], ["N", "2i", 0.0688, 0.9282, 0.3584], ["N", "2i", 0.1904, 0.214, 0.5961], ["N", "2i", 0.2062, 0.0612, 0.3458], ["S", "2i", 0.3429, 0.7604, 0.5424]], "relaxed_in": "r²SCAN+rVV10", "before_relaxation": {"source": "a measured one from the Crystallography Open Database", "space_group": "P-1", "cell": {"a": 5.998, "b": 6.4, "c": 15.551, "alpha": 89.35, "beta": 83.16, "gamma": 65.56}, "sites": [["C", "2i", 0.0652, 0.1649, 0.1336], ["C", "2i", 0.0833, 0.1285, 0.8663], ["C", "2i", 0.1042, 0.9439, 0.1076], ["C", "2i", 0.1543, 0.687, 0.8171], ["C", "2i", 0.1555, 0.7016, 0.3329], ["C", "2i", 0.1607, 0.0175, 0.5903], ["C", "2i", 0.3021, 0.9852, 0.8174], ["C", "2i", 0.3372, 0.7863, 0.0525], ["C", "2i", 0.3395, 0.7619, 0.7939], ["C", "2i", 0.4033, 0.5888, 0.2815], ["H", "2i", 0.057, 0.285, 0.8837], ["H", "2i", 0.095, 0.207, 0.3326], ["H", "2i", 0.167, 0.539, 0.7991], ["H", "2i", 0.182, 0.225, 0.1198], ["H", "2i", 0.242, 0.081, 0.3982], ["H", "2i", 0.307, 0.78, 0.993], ["H", "2i", 0.32, 0.232, 0.5596], ["H", "2i", 0.402, 0.629, 0.0717], ["H", "2i", 0.414, 0.692, 0.2351], ["H", "2i", 0.43, 0.033, 0.7975], ["H", "2i", 0.466, 0.427, 0.6804], ["H", "2i", 0.471, 0.828, 0.0516], ["O", "2i", 0.4334, 0.3709, 0.2507], ["N", "2i", 0.0031, 0.609, 0.3596], ["N", "2i", 0.0638, 0.9267, 0.3606], ["N", "2i", 0.1918, 0.2132, 0.5937], ["N", "2i", 0.1987, 0.0602, 0.347], ["S", "2i", 0.3433, 0.7616, 0.5405]]}}, "values": {"formation_energy_eV_per_atom": -0.066, "energy_above_hull_meV_per_atom": 246, "cohesive_energy_eV_per_atom": 4.72, "band_gap_eV": 3.53, "gap_is_direct": true, "least_direct_gap_eV": 3.53, "density_g_per_cm3": 1.52, "volume_Å3_per_atom": 9.25, "magnetic_order": "none", "covalent_groups_of_non_metals_per_formula_unit": {"C10H12N4OS": 1}, "dimensions_of_bonding": 0, "is_polar": false, "nearest_neighbours_Å": {"H–N": 1.02, "C–H": 1.08, "C–N": 1.3, "C–O": 1.36, "C–C": 1.38, "C–S": 1.68}, "neighbours": {"C1, C2, C4 and C7": "1 H at 1.08 to 1.09 Å and 2 C at 1.38 to 1.40 Å (C–C–C 119 to 122°)", "C3": "3 C (1 at 1.39, 1 at 1.40 and 1 at 1.50 Å)", "C5": "2 N at 1.30 and 1.36 Å and 1 C at 1.48 Å", "C6": "2 N at 1.34 and 1.37 Å (103° apart) and 1 S at 1.68 Å", "C8": "3 H at 1.09 Å and 1 C at 1.50 Å", "C9": "1 O at 1.36 Å and 2 C at 1.39 and 1.40 Å", "C10": "2 H at 1.10 Å (108° apart), 1 O at 1.41 Å and 1 C at 1.48 Å (O–C–C 109°)", "H1, H3, H4, H6, H8, H9, H10, H11 and H12": "1 C at 1.08 to 1.10 Å", "H2": "1 N at 1.02 Å, facing 1 N at 2.34 Å (N–H···N 139°)", "H5": "1 N at 1.02 Å, facing 1 S at 2.85 Å (N–H···S 124°)", "H7": "1 N at 1.02 Å, facing 1 S at 2.34 Å (N–H···S 167°)", "O": "2 C at 1.36 and 1.41 Å (116° apart)", "N1": "1 C at 1.30 Å and 1 N at 1.37 Å (C–N–N 104°)", "N2": "2 C at 1.36 and 1.37 Å and 1 N at 1.39 Å", "N3": "1 H at 1.02 Å, 1 C at 1.34 Å and 1 N at 1.37 Å (C–N–N 114°)", "N4": "2 H at 1.02 Å (106° apart) and 1 N at 1.39 Å", "S": "1 C at 1.68 Å"}, "lowest_mixture_of_other_formulas": [{"formula": "(NH4)2S", "space_group": "Fm-3m", "share_of_atoms": 0.393, "formation_energy_eV_per_atom": -0.377, "structure_is_from": "OQMD"}, {"formula": "C", "share_of_atoms": 0.321}, {"formula": "NH4CH2O2N", "space_group": "Ibam", "share_of_atoms": 0.196, "formation_energy_eV_per_atom": -0.731, "structure_is_from": "the Materials Project"}, {"formula": "C3H6N6", "space_group": "P2_1/c", "share_of_atoms": 0.089, "formation_energy_eV_per_atom": -0.23}], "energy_above_that_mixture_meV_per_atom": 246}, "measured": ["Measured at 100 K: a = 5.998 Å, b = 6.400 Å, c = 15.551 Å, α = 89.35°, β = 83.16° and γ = 65.56° (Fun et al., Acta Crystallographica E, 2009; COD 2222898). The relaxed volume is 3.9% smaller. In the measured cell, the relaxed fractional coordinates put every atom but H within 0.09 Å of its measured place, and every H within 0.26 Å. A measured place of H is often rough, above all where it was found with X-rays, which hardly see H and put it too near the atom that it is bonded to."], "notes_on_the_results": {"notes": ["DFT reaches this structure both by itself and after a learned potential has taken the relaxation's first steps. No distortion of lower symmetry was looked for, except any that an order of spins or orbitals brings, so the crystal may be unstable against one.", "The strongest bonds, judged by their lengths, form separate C₁₀H₁₂ON₄S groups, and the shortest contact between those is H–H at 2.11 Å. Between atoms other than H it is O–N at 3.10 Å.", "No moments survive from a start with parallel spins.", "The band gap is direct, at the zone-boundary point k = (0.5, 0.5, 0.5). The valence bands are as high at a point near k = (0.33, 0.39, 0.52), to within 0.01 eV. Here k is in the reciprocal axes of the conventional cell."]}, "run_times": {"relaxation_and_ground_state": ["The learned potential PET-MAD, first guess at the structure, which DFT may not use (56 atoms): 43 s on 4 vCPUs (AMD EPYC).", "r²SCAN+rVV10 single point, 2 runs (56 atoms, 24 k-points, spin-polarised): 13 to 14 s each on 16 vCPUs (AMD EPYC).", "r²SCAN+rVV10 relaxation, 4 runs (56 atoms): from 10 s (12 k-points, 3 steps) to 30 s (24 k-points, 14 steps) on 16 vCPUs (AMD EPYC), summing to 81 s.", "r²SCAN+rVV10 single point with band energies, 3 runs (56 atoms, 24 k-points): from 12 s (bands at 38 k-points) to 19 s (bands at 103 k-points) on 16 vCPUs (AMD EPYC), summing to 43 s.", "Together these used 43 vCPU-minutes."]}}